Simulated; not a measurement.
{"formula": "KGe3As3", "space_group": "Pnma", "property": "phonon spectrum", "method": {"name": "harmonic phonons by finite displacements in r²SCAN+rVV10", "program": "The DFT code for the forces and phonopy 4.13 for the interpolation, with our own scripts for the force constants and sums", "known_error": "In our tests of r²SCAN on insulators without moments, the highest optical frequency at Γ, without any longitudinal shift, was typically 1.3% from the measured one (91 crystals) and the entropy at 298 K 1.2% (62), with nine in ten within about 6 and 4%, but one soft polar mode was 30% too low."}, "notes": ["The force constants are from frozen waves at 8 distinct wavevectors, on a superlattice that is at least 7 Å across.", "The LO–TO splitting is from Born charges and ε∞ found by perturbation theory with r²SCAN.", "On a superlattice under 10 Å across the displacements may be off by 5% or more, since it has few of the long waves on which they rest.", "The sums over the modes are given whether or not the crystal survives to each temperature, and leave out anharmonicity and thermal expansion.", "An instability between the calculated wavevectors could be missed, as could a weak one to a uniform strain.", "The Debye temperature is that of a Debye spectrum with the same mean frequency, and can lie far from the usual one, which rests on the sound waves.", "The dispersion's lines are in the reciprocal axes of the conventional cell, and run from Γ up to the wave that doubles the primitive cell. A point with * is interpolated, which is least sure for the lowest branches, and can make a real mode imaginary. At ζ = 0 the longitudinal modes have their shift for that direction. On a superlattice under 10 Å across, a low mode with * can be off by half or more, as one was in our test of HfVGe.", "Wavevectors q are in the reciprocal axes of the conventional cell."], "caution": "The crystal's structure or ground state is in some doubt; see the notes after the results.", "values": {"has_imaginary_modes": false, "highest_frequency_cm-1": 295, "optical_frequencies_at_gamma_cm-1": [18, 24, 33, 49, 52, 53, 54, 54, 59, 64, 67, 70, 72, 72, 72, 72, 75, 78, 80, 81, 83, 87, 89, 89, 89, 91, 91, 96, 98, 100, 102, 110, 112, 120, 124, 124, 125, 138, 139, 140, 144, 168, 169, 170, 170, 193, 195, 201, 204, 208, 208, 209, 210, 226, 227, 227, 228, 233, 233, 235, 235, 240, 241, 241, 242, 245, 245, 246, 246, 260, 260, 264, 264, 275, 275, 279, 280, 281, 282, 295, 295], "frequencies_at_zone_boundary_cm-1": {"q = (0, 0, 1/2)": [9, 9, 15, 15, 24, 24, 51, 51, 55, 55, 58, 58, 61, 61, 72, 72, 72, 72, 74, 74, 80, 80, 81, 81, 88, 88, 91, 91, 91, 91, 98, 98, 100, 100, 115, 115, 118, 118, 126, 126, 141, 141, 145, 145, 168, 168, 170, 170, 194, 194, 203, 203, 208, 208, 209, 209, 226, 226, 228, 228, 233, 233, 235, 235, 241, 241, 242, 242, 245, 245, 246, 246, 260, 260, 264, 264, 275, 275, 280, 280, 282, 282, 295, 295], "q = (1/2, 0, 0)": [25, 25, 33, 33, 44, 44, 45, 45, 46, 46, 49, 49, 65, 65, 66, 66, 73, 73, 74, 74, 81, 81, 83, 83, 84, 84, 88, 88, 89, 89, 99, 99, 102, 102, 112, 112, 123, 123, 124, 124, 136, 136, 140, 140, 170, 170, 170, 170, 197, 197, 199, 199, 208, 208, 209, 209, 228, 228, 229, 229, 234, 234, 234, 234, 242, 242, 242, 242, 246, 246, 246, 246, 260, 260, 260, 260, 279, 279, 281, 281, 289, 289, 289, 289], "q = (1/2, 0, 1/2)": [28, 28, 30, 30, 44, 44, 45, 45, 47, 47, 47, 47, 65, 65, 68, 68, 71, 71, 74, 74, 81, 81, 84, 84, 85, 85, 86, 86, 90, 90, 99, 99, 102, 102, 113, 113, 123, 123, 124, 124, 136, 136, 140, 140, 169, 169, 170, 170, 198, 198, 199, 199, 208, 208, 209, 209, 228, 228, 229, 229, 234, 234, 234, 234, 242, 242, 242, 242, 246, 246, 246, 246, 260, 260, 260, 260, 279, 279, 281, 281, 289, 289, 289, 289], "q = (0, 1/2, 0)": [59, 59, 63, 63, 70, 70, 71, 71, 73, 73, 76, 76, 80, 80, 86, 86, 91, 91, 97, 97, 104, 104, 109, 109, 110, 110, 110, 110, 117, 117, 126, 126, 130, 130, 131, 131, 135, 135, 139, 139, 142, 142, 142, 142, 175, 175, 178, 178, 193, 193, 202, 202, 205, 205, 206, 206, 208, 208, 208, 208, 223, 223, 228, 228, 231, 231, 232, 232, 236, 236, 240, 240, 254, 254, 258, 258, 260, 260, 261, 261, 269, 269, 285, 285], "q = (0, 1/2, 1/2)": [59, 59, 63, 63, 70, 70, 71, 71, 73, 73, 75, 75, 81, 81, 86, 86, 93, 93, 95, 95, 102, 102, 107, 107, 109, 109, 114, 114, 120, 120, 123, 123, 128, 128, 132, 132, 134, 134, 140, 140, 142, 142, 142, 142, 175, 175, 178, 178, 193, 193, 202, 202, 205, 205, 206, 206, 208, 208, 208, 208, 223, 223, 228, 228, 231, 231, 232, 232, 236, 236, 240, 240, 254, 254, 258, 258, 260, 260, 261, 261, 269, 269, 285, 285], "q = (1/2, 1/2, 0)": [66, 66, 66, 66, 70, 70, 70, 70, 74, 74, 74, 74, 84, 84, 84, 84, 91, 91, 91, 91, 103, 103, 103, 103, 113, 113, 113, 113, 120, 120, 120, 120, 129, 129, 129, 129, 134, 134, 134, 134, 147, 147, 147, 147, 176, 176, 176, 176, 198, 198, 198, 198, 206, 206, 206, 206, 207, 207, 207, 207, 225, 225, 225, 225, 231, 231, 231, 231, 238, 238, 238, 238, 256, 256, 256, 256, 261, 261, 261, 261, 277, 277, 277, 277], "q = (1/2, 1/2, 1/2)": [66, 66, 66, 66, 70, 70, 70, 70, 74, 74, 74, 74, 84, 84, 84, 84, 90, 90, 90, 90, 103, 103, 103, 103, 113, 113, 113, 113, 119, 119, 119, 119, 129, 129, 129, 129, 134, 134, 134, 134, 147, 147, 147, 147, 176, 176, 176, 176, 198, 198, 198, 198, 206, 206, 206, 206, 207, 207, 207, 207, 225, 225, 225, 225, 231, 231, 231, 231, 238, 238, 238, 238, 256, 256, 256, 256, 261, 261, 261, 261, 277, 277, 277, 277]}, "dispersion_cm-1": {"(ζ, 0, 0)": {"ζ = 0": [0, 0, 0, 18, 23, 33, 49, 52, 53, 54, 54, 59, 64, 67, 70, 72, 72, 72, 72, 75, 80, 81, 82, 83, 87, 89, 89, 89, 91, 91, 96, 98, 100, 102, 111, 112, 120, 124, 125, 125, 138, 139, 142, 144, 169, 169, 170, 170, 193, 195, 201, 204, 208, 209, 209, 210, 226, 227, 227, 230, 233, 233, 235, 235, 241, 241, 242, 243, 245, 245, 246, 246, 260, 260, 263, 264, 275, 275, 279, 280, 282, 285, 295, 295], "ζ = 1/4*": [11, 22, 24, 26, 29, 32, 45, 51, 51, 52, 53, 59, 66, 67, 68, 68, 69, 73, 73, 74, 81, 82, 84, 85, 86, 86, 86, 89, 90, 91, 98, 99, 101, 103, 110, 114, 119, 123, 124, 127, 136, 138, 140, 142, 169, 170, 170, 171, 194, 196, 200, 203, 208, 208, 209, 209, 227, 228, 228, 230, 233, 233, 234, 234, 241, 241, 242, 243, 245, 245, 246, 246, 260, 260, 262, 262, 277, 278, 279, 281, 284, 286, 293, 294], "ζ = 1/2": [25, 25, 33, 33, 44, 44, 45, 45, 46, 46, 49, 49, 65, 65, 66, 66, 73, 73, 74, 74, 81, 81, 83, 83, 84, 84, 88, 88, 89, 89, 99, 99, 102, 102, 112, 112, 123, 123, 124, 124, 136, 136, 140, 140, 170, 170, 170, 170, 197, 197, 199, 199, 208, 208, 209, 209, 228, 228, 229, 229, 234, 234, 234, 234, 242, 242, 242, 242, 246, 246, 246, 246, 260, 260, 260, 260, 279, 279, 281, 281, 289, 289, 289, 289]}, "(0, ζ, 0)": {"ζ = 0": [0, 0, 0, 18, 23, 33, 49, 52, 53, 53, 54, 59, 64, 67, 70, 72, 72, 72, 72, 75, 78, 80, 81, 83, 87, 89, 89, 89, 91, 91, 96, 100, 100, 102, 110, 112, 120, 124, 124, 125, 138, 139, 140, 144, 168, 169, 170, 170, 193, 195, 201, 204, 209, 209, 210, 212, 226, 227, 227, 228, 233, 233, 235, 236, 241, 241, 241, 242, 245, 246, 246, 253, 260, 260, 263, 264, 275, 275, 279, 280, 281, 282, 295, 295], "ζ = 1/4*": [42, 46, 50, 52, 53, 54, 55, 56, 59, 60, 66, 67, 70, 70, 73, 73, 82, 84, 88, 90, 95, 96, 97, 101, 105, 107, 108, 108, 112, 114, 114, 115, 119, 120, 125, 126, 127, 128, 128, 132, 133, 135, 135, 137, 167, 168, 170, 170, 194, 194, 195, 195, 211, 212, 212, 212, 213, 214, 214, 215, 233, 233, 234, 234, 234, 234, 236, 236, 244, 245, 249, 249, 255, 255, 259, 259, 269, 270, 270, 271, 280, 280, 282, 282], "ζ = 1/2": [59, 59, 63, 63, 70, 70, 71, 71, 73, 73, 76, 76, 80, 80, 86, 86, 91, 91, 97, 97, 104, 104, 109, 109, 110, 110, 110, 110, 117, 117, 126, 126, 130, 130, 131, 131, 135, 135, 139, 139, 142, 142, 142, 142, 175, 175, 178, 178, 193, 193, 202, 202, 205, 205, 206, 206, 208, 208, 208, 208, 223, 223, 228, 228, 231, 231, 232, 232, 236, 236, 240, 240, 254, 254, 258, 258, 260, 260, 261, 261, 269, 269, 285, 285]}, "(0, 0, ζ)": {"ζ = 0": [0, 0, 0, 18, 23, 33, 49, 52, 53, 53, 54, 59, 64, 67, 70, 72, 72, 72, 72, 75, 78, 80, 81, 83, 87, 89, 89, 91, 91, 91, 96, 98, 100, 102, 110, 112, 124, 124, 124, 125, 139, 140, 144, 149, 168, 169, 170, 170, 193, 195, 201, 204, 208, 209, 209, 210, 226, 227, 228, 228, 233, 233, 235, 235, 241, 241, 242, 242, 245, 245, 246, 246, 260, 260, 263, 264, 275, 275, 279, 280, 281, 282, 295, 295], "ζ = 1/4*": [5, 8, 8, 19, 21, 31, 50, 52, 54, 54, 54, 59, 62, 65, 71, 72, 72, 72, 73, 74, 79, 80, 81, 83, 87, 89, 89, 91, 91, 91, 97, 98, 100, 101, 112, 114, 121, 121, 125, 126, 140, 141, 143, 148, 168, 169, 170, 170, 193, 194, 202, 204, 208, 208, 209, 209, 226, 227, 228, 228, 233, 233, 235, 235, 241, 241, 242, 242, 245, 245, 246, 246, 260, 260, 263, 264, 275, 275, 280, 280, 281, 282, 295, 295], "ζ = 1/2": [9, 9, 15, 15, 24, 24, 51, 51, 55, 55, 58, 58, 61, 61, 72, 72, 72, 72, 74, 74, 80, 80, 81, 81, 88, 88, 91, 91, 91, 91, 98, 98, 100, 100, 115, 115, 118, 118, 126, 126, 141, 141, 145, 145, 168, 168, 170, 170, 194, 194, 203, 203, 208, 208, 209, 209, 226, 226, 228, 228, 233, 233, 235, 235, 241, 241, 242, 242, 245, 245, 246, 246, 260, 260, 264, 264, 275, 275, 280, 280, 282, 282, 295, 295]}}, "density_of_states": {"bin_width_cm-1": 20, "percent_of_modes": [0, 2, 6, 12, 10, 10, 11, 2, 5, 4, 8, 11, 9, 7, 3]}, "mean_frequency_cm-1": 159, "mean_frequency_by_element_cm-1": {"K": 100, "Ge": 173, "As": 164}, "debye_temperature_of_the_mean_frequency_K": 304, "widest_gap_cm-1": 18, "branch_groups": [{"branches": 44, "range_cm-1": [0, 149], "kinetic_energy_percent": {"As": 39, "Ge": 35, "K": 27}}, {"branches": 4, "range_cm-1": [167, 178], "kinetic_energy_percent": {"Ge": 60, "As": 37}}, {"branches": 36, "range_cm-1": [192, 295], "kinetic_energy_percent": {"Ge": 51, "As": 49}}], "zero_point_energy_meV_per_atom": 29.5, "vibrational_free_energy_meV_per_atom": {"50 K": 29, "100 K": 24, "200 K": 3, "298 K": -30, "600 K": -171, "1000 K": -419}, "vibrational_entropy_J_per_K_mol_atoms": {"50 K": 4.8, "100 K": 13.3, "200 K": 26.8, "298 K": 36.0, "600 K": 52.9, "1000 K": 65.5}, "isochoric_heat_capacity_J_per_K_mol_atoms": {"50 K": 8.4, "100 K": 16.3, "200 K": 22.0, "298 K": 23.5, "600 K": 24.6, "1000 K": 24.8}, "isochoric_specific_heat_at_298_K_J_per_g_K": 0.342, "mean_on_site_force_constant_N_per_m": {"K": 25, "Ge": 156, "As": 142}, "rms_displacement_along_one_axis_at_298_K_Å": {"K": 0.168, "Ge": 0.114, "As": 0.112}, "rms_displacement_along_one_axis_at_0_K_Å": {"K": 0.07, "Ge": 0.044, "As": 0.044}, "rms_displacement_by_axis_at_298_K_Å": {"K": {"a": 0.197, "b": 0.147, "c": 0.154}, "Ge": {"a": 0.117, "b": 0.098, "c": 0.125}, "As": {"a": 0.124, "b": 0.098, "c": 0.114}}}, "structure": {"cell": {"a": 9.875, "b": 3.817, "c": 18.816}, "sites": [["K", "4c", 0.2367, 0.25, 0.0467], ["Ge", "4c", 0.0075, 0.25, 0.6305], ["Ge", "4c", 0.3267, 0.25, 0.3451], ["Ge", "4c", 0.3984, 0.25, 0.7457], ["As", "4c", 0.0231, 0.25, 0.8688], ["As", "4c", 0.1286, 0.25, 0.4203], ["As", "4c", 0.256, 0.25, 0.2221]], "relaxed_in": "r²SCAN+rVV10", "starting_structure": "a calculated one from the Materials Project"}, "ground_state": {"method": "r²SCAN+rVV10", "program": "dft", "energy_above_hull_meV_per_atom": 13, "magnetic_order": "none"}, "notes_on_the_results": {"notes": ["The optical frequencies at Γ are without the shift of the longitudinal modes, which takes none above the highest.", "The zone's boundary is listed only where a wave doubles the cell. The softest mode there has 47% of its kinetic energy on As and 45% on Ge, and moves the atoms mostly along a.", "The remaining notes are on the crystal's structure and ground state.", "The crystal lies 13 meV per atom above another structure of this formula, one built by analogy with a form of KSi₃As₃, in space group Pbam.", "At its size, the gap in r²SCAN+rVV10 is typically 20 to 40% too narrow, by our tests, and can be under half the real one."]}, "run_times": {"this_property": ["r²SCAN+rVV10 single point, 115 runs: from 33 s (28 atoms, 96 k-points) to 9.4 min (56 atoms, 48 k-points) on 16 vCPUs, summing to 4.6 h.", "r²SCAN DFPT permittivity and Born charges with their ground state (28 atoms, 32 k-points, 216-point k-mesh for the density and further k-points of its own for the field's response): 14 s on one H100 GPU.", "phonopy, phonon spectrum and thermal properties from given force constants (28 atoms): 5 s on 4 vCPUs (AMD EPYC).", "phonopy, phonon density of states from given force constants (28 atoms): 3 s on 4 vCPUs (AMD EPYC).", "phonopy, phonon dispersion from given force constants (28 atoms): 2 s on 4 vCPUs (AMD EPYC).", "Together these used 73 vCPU-hours and 14 s of an H100."]}}